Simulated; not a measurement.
{"formula": "Cd4Al6MoO16", "space_group": "I-43m", "property": "lattice thermal conductivity", "of": {"temperature_K": 300}, "method": {"name": "harmonic phonons by finite displacements in r²SCAN", "program": "Our DFT code for the forces and phonopy 4.13 for the interpolation, with our own scripts for the force constants and sums", "known_error": "In our tests of r²SCAN, 11 of 136 crystals with a measured structure had an imaginary mode, and in 7 crystals whose lowest mode was at 20i to 73i cm⁻¹, VASP's lay within 9 cm⁻¹ of it."}, "notes": ["The remaining notes are on the crystal's structure and ground state.", "In a wide-gap oxide of Ti, V, Nb, Ta, Mo or W, the gap in r²SCAN is typically 0 to 15% below the measured edge of absorption, by our tests."], "caution": "Some of these results are doubtful; see the notes after them.", "structure": {"cell": {"a": 9.209}, "sites": [["Cd", "8c", 0.2504, 0.2504, 0.2504], ["Al", "12d", 0.25, 0.5, 0], ["Mo", "2a", 0, 0, 0], ["O", "8c", 0.1105, 0.1105, 0.1105], ["O", "24g", 0.1444, 0.1444, 0.5658]], "relaxed_in": "r²SCAN", "starting_structure": "a calculated one from the Materials Cloud three-dimensional crystals database, as copied in the data set Massive Atomic Diversity"}, "values": {"conductivity_W_per_m_K": null}, "ground_state": {"method": "r²SCAN", "program": "our DFT code", "energy_above_hull_meV_per_atom": 39, "magnetic_order": "none"}, "notes_on_the_results": {"notes": ["No conductivity was calculated, since the Boltzmann equation needs every phonon to be real.", "There are imaginary modes at 3 of the 3 wavevectors that were calculated. The lowest calculated mode is 34i cm⁻¹ at N. It has 89% of its kinetic energy on O and 10% on Cd. O moves furthest. So the crystal would distort at 0 K, unless zero-point motion prevents it. Heat can make such a structure stable, which harmonic phonons can't show."]}, "run_times": {"this_property": ["Our DFT code, r²SCAN single point (27 atoms, 32 k-points): 20 s on 4 vCPUs (AMD EPYC).", "Our DFT code, r²SCAN single point, 39 runs: from 10 s (27 atoms, 32 k-points) to 30 s (54 atoms, 16 k-points) on 16 vCPUs (AMD EPYC), summing to 12 min.", "Our DFT code, r²SCAN DFPT permittivity and Born charges with their ground state (27 atoms, 3×3×3 k-mesh, further k-points of its own for the field's response): 15 s on 16 vCPUs (AMD EPYC).", "phonopy, phonon spectrum and thermal properties from given force constants (27 atoms): 4 s on 4 vCPUs (AMD EPYC).", "phonopy, phonon density of states from given force constants (27 atoms): 3 s on 4 vCPUs (AMD EPYC).", "Together these used 3.3 vCPU-hours."]}}